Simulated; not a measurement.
{"formula": "Nd3TaO7", "space_group": "Cmcm", "property": "effective masses", "method": {"name": "r²SCAN without spin–orbit coupling or phonons, as the bare bands' conductivity masses, averaged over each edge's carriers at 300 K", "program": "Our DFT code and BoltzTraP2 26.3.1", "known_error": "We have no test with 4f electrons in the core, and in our tests against HSE06 with spin–orbit coupling, r²SCAN's mean masses were 8% off for the electrons of 12 semiconductors and 13% off for the holes of nine, which were mostly too light."}, "notes": ["A carrier's mass is the harmonic mean over directions.", "The distance to the next band is the least at one k-point, among the states within 0.1 eV of the edge.", "Spin–orbit coupling on its heavy atoms can change the masses markedly.", "Real 4f levels, which are left out, can lie within the gap, and then take the place of a band edge.", "Coordinates of k are in the reciprocal axes of the conventional cell.", "The remaining notes are on the crystal's structure and ground state.", "Nd is calculated as trivalent, with its 4f electrons held in the core, so their moment and levels are left out. Its PAW file is pslibrary's, regenerated with an added f projector that was set by agreement with VASP.", "The gap in r²SCAN is usually too narrow, but the 4f levels that are left out, above all Pr's and Tb's, can really lie inside a wide gap, and make the real one narrower still.", "The ground state's values with spin–orbit coupling are our DFT code's without it, plus the changes that VASP finds in r²SCAN, since our DFT code can't add it with our PAW files that hold 4f electrons in the core."], "caution": "The crystal's structure or ground state is in some doubt; see the notes after the results.", "structure": {"cell": {"a": 10.979, "b": 7.499, "c": 7.671}, "sites": [["Nd", "4a", 0, 0, 0], ["Nd", "8g", 0.2262, 0.2969, 0.25], ["Ta", "4b", 0, 0.5, 0], ["O", "4c", 0, 0.4307, 0.25], ["O", "8g", 0.131, 0.0235, 0.25], ["O", "16h", 0.1259, 0.3133, 0.5351]], "relaxed_in": "r²SCAN", "starting_structure": "a calculated one from the Materials Project"}, "values": {"electron_mass_mₑ": 2.6, "electron_masses_by_direction_mₑ": {"along c": 0.94, "along a": 18, "along b": 43}, "electron_density_of_states_mass_mₑ": 7.6, "effective_density_of_conduction_states_at_300_K_per_cm3": 5.2e+20, "conduction_bottom_at": "zone-boundary point k = (0.5, 0.5, 0)", "distance_to_the_next_conduction_band_eV": 0.23, "hole_mass_mₑ": 1.9, "hole_masses_by_direction_mₑ": {"along b": 1.1, "along a": 2.4, "along c": 4.9}, "hole_density_of_states_mass_mₑ": 2.4, "effective_density_of_valence_states_at_300_K_per_cm3": 9.2e+19, "valence_top_at": "zone-boundary point k = (1, 0, 0)", "distance_to_the_next_valence_band_eV": 0.07}, "ground_state": {"method": "r²SCAN", "program": "our DFT code", "energy_above_hull_meV_per_atom": 7, "magnetic_order_without_4f_moments": "none"}, "notes_on_the_results": {"notes": ["The remaining notes are on the crystal's structure and ground state.", "The crystal lies 7 meV per atom above another structure of this formula, in space group Pnma."]}, "run_times": {"this_property": ["Our DFT code, r²SCAN single point with band energies, 5 runs (22 atoms, 36 k-points): from 8 s (bands at 40 k-points) to 23 s (bands at 320 k-points) on 16 vCPUs (AMD EPYC), summing to 89 s.", "BoltzTraP2, band interpolation and Boltzmann transport (22 atoms, 8 bands, 492 irreducible k-points): 6 s on 4 vCPUs (AMD EPYC).", "Together these used 24 vCPU-minutes."]}}